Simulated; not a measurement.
{"formula": "K5AsS4Br2", "space_group": "Amm2", "property": "refractive index and optical absorption", "method": {"name": "r²SCAN+rVV10 by independent particles, moved to HSE06's gap, without excitons, local fields, phonons or spin–orbit coupling", "program": "dft", "known_error": "In our tests on 54 crystals with direct gaps over 1.2 eV, it missed the refractive index measured below the gap by 3% on average, while Abbe numbers were about a quarter too high, and absorption near the edge was often only half the measured."}, "notes": ["The onsets share the error of HSE06's gap. In our tests on 150 semiconductors to which it gave 1 to 4 eV, HSE06 missed the measured gap by 0.3 eV on average, and was up to about 1 eV too narrow in ionic ones.", "Coordinates of k are in the reciprocal axes of the conventional cell.", "The remaining notes are on the crystal's structure and ground state.", "The gap in r²SCAN+rVV10 is typically 20 to 30% too narrow, by our tests."], "structure": {"cell": {"a": 9.571, "b": 10.552, "c": 7.639}, "sites": [["K", "2a", 0, 0, 0], ["K", "8f", 0.2682, 0.1937, 0.4712], ["As", "2b", 0.5, 0, 0.9452], ["S", "4c", 0.3147, 0, 0.1111], ["S", "4e", 0.5, 0.1644, 0.7738], ["Br", "4d", 0, 0.2285, 0.7247]], "relaxed_in": "r²SCAN+rVV10", "starting_structure": "a calculated one from the Alexandria database"}, "values": {"refractive_index_at_long_wavelengths": 1.78, "electronic_permittivity": 3.18, "refractive_index_at_589_nm": 1.83, "birefringence_at_long_wavelengths": 0.005, "birefringence_at_589_nm": 0.004, "abbe_number": 23, "onset_of_direct_absorption_at_1_per_μm_eV": 3.89, "onset_above_band_gap_eV": 0.5, "onset_of_direct_absorption_at_10_per_μm_eV": 4.35, "direct_absorption_at_589_nm_per_μm": 0, "efficiency_of_an_ideal_solar_cell_0.5_μm_thick_by_direct_absorption_percent": 0.4}, "ground_state": {"method": "r²SCAN+rVV10", "program": "dft", "energy_above_hull_meV_per_atom": 62, "magnetic_order": "none"}, "notes_on_the_results": {"notes": ["Every transition is moved up by 0.85 eV, which makes the least direct gap 3.39 eV, as in HSE06. That is also its band gap.", "The transition across r²SCAN+rVV10's least direct gap, at the zone-boundary point k = (0, 1, 0), is weak: its Kane energy 2|p|²/m is 0.02 eV, as a mean over polarisations (0.00 along a, 0.05 along b and 0.00 along c). The first transition at that point whose mean Kane energy is 1 eV or more lies 2.22 eV higher.", "Direct absorption that is under 1 per μm, but can still matter in a thick piece, begins at the least direct gap of 3.39 eV.", "Some polarisation reaches 1 per μm at 3.84 eV, and at 4.06 eV all of them do, a spread of 0.22 eV. By axis, it is first reached at 3.86 eV along a, 4.06 eV along b and 3.84 eV along c.", "Up to 10 eV, the mean ε₂, smoothed by 0.1 eV, has peaks of 1.4 at 4.5 eV, 4.5 at 6.6 eV, 5.0 at 7.6 eV and 4.4 at 9.3 eV."]}, "run_times": {"this_property": ["HSE06 single point (12 atoms, 32 k-points): 13 s on 16 vCPUs (AMD EPYC).", "r²SCAN+rVV10 single point with independent-particle optics (12 atoms, 48 k-points, 24-point k-mesh for the optics, 116 bands, k·p interpolation between the k-points): 79 s on 4 vCPUs (Intel Xeon).", "r²SCAN+rVV10 single point with independent-particle optics (12 atoms, 48 k-points, 1 k-point for the optics, 28 empty bands): 54 s on 4 vCPUs (Intel Xeon).", "Together these used 12 vCPU-minutes."]}}